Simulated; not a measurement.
{"formula": "Y2BiSb", "space_group": "I4_1/amd", "property": "electric field gradients and quadrupole couplings", "method": {"name": "r²SCAN+rVV10", "program": "dft", "known_error": "In our tests on 74 crystals, 83 quadrupole couplings of various elements lay typically 10% from the measured ones, and within 25% four times in five, though small ones can be far off."}, "notes": ["The gradients are for atoms at rest. Vzz is the tensor's principal value of largest size. A coupling is the size of eQVzz/h, for the isotope's tabulated quadrupole moment Q (Stone, IAEA, INDC(NDS)-0833, 2021, and for Bi arXiv:2503.19488). The gradients are calculated with harder PAW data than usual, which can change the gradients at elements other than Bi by about a tenth.", "Spin–orbit coupling is left out, which can move the gradients at and beside Bi and Sb. In our tests it moved some heavy elements' by next to nothing, and Bi's in Bi₂Se₃ by over half."], "caution": "Some of these results are doubtful; see the notes after them.", "structure": {"origin_choice": 2, "cell": {"a": 6.239, "c": 12.475}, "sites": [["Y", "8e", 0, 0.25, 0.1275], ["Bi", "4a", 0, 0.75, 0.125], ["Sb", "4b", 0, 0.25, 0.375]], "relaxed_in": "r²SCAN+rVV10", "starting_structure": "a calculated one from the Alexandria database"}, "values": {"sites": {"Y": {"Vzz_1e21_V_per_m2": 0.15, "asymmetry": 0.45}, "Bi": {"Vzz_1e21_V_per_m2": 2.38, "asymmetry": 0.0, "Vzz_axis": "along c (towards a neighbouring Y)", "isotope": "209Bi", "quadrupole_coupling_size_MHz": 24.3, "highest_NQR_line_MHz": 4.05}, "Sb": {"Vzz_1e21_V_per_m2": -1.24, "asymmetry": 0.0, "isotope": "121Sb", "quadrupole_coupling_size_MHz": 16.3, "highest_NQR_line_MHz": 4.89}}}, "ground_state": {"method": "r²SCAN+rVV10", "program": "dft", "energy_above_hull_meV_per_atom": 2, "magnetic_order": "none"}, "notes_on_the_results": {"notes": ["At Bi, a coarser mesh of k-points changes the gradient by 24%.", "By Löwdin's projections, Bi's p orbital along the axis of Vzz holds 1.32 electrons, and the two across it 1.32 each on average. These counts move charge from anions to cations, so they compare only between sites with like neighbours, and to about 0.03 electron. In our tests an imbalance of under 0.2 electron followed the gradient poorly.", "At Y and Sb, a coarser mesh of k-points may change the gradient by up to a quarter, or by 0.04 × 10²¹ V/m² where it is small.", "The remaining notes are on the crystal's structure and ground state.", "Spin–orbit coupling takes the ground state's density of states at the Fermi level from 0.11 to 0.14 per eV per atom."]}, "run_times": {"this_property": ["r²SCAN+rVV10 single point with electric field gradients, 2 runs (8 atoms, 800 eV cutoff): 27 s (800 k-points) and 68 s (2,025 k-points) on 16 vCPUs (Intel Xeon).", "r²SCAN+rVV10 single point (8 atoms, 392 k-points): 34 s on 4 vCPUs (Intel Xeon).", "Together these used 28 vCPU-minutes."]}}